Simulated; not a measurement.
{"formula": "CeHf7O16", "space_group": "P-1", "property": "surface energy and band edges", "of": {"face": "(1 0 0)", "termination": "O, with O at 0.10 Å and 2 O at 0.19 Å beneath it as cut"}, "method": {"name": "r²SCAN on a slab, with HSE06 for the band edges that are marked so", "program": "dft", "known_error": "In our tests on ten faces, ionisation energies were on average 0.4 eV off in HSE06 and 0.8 in r²SCAN, and up to 1.1 and 1.7 too low (MgO), and seven faces' affinities 0.3 and 0.4 eV off on average, and up to 0.9 and 1.2; the surface energy is untested."}, "notes": ["The band edges are the crystal's own, and leave out the face's states in the gap.", "The cut breaks 10.4 Hf–O (2.07 to 2.23 Å) and 5.2 Ce–O (2.18 to 2.40 Å) bonds per nm², for the two new faces together.", "The slab is bare and stoichiometric. A learned potential (PET-OMat) chose its cut and starting positions, from which r²SCAN relaxed it, with its middle held. A reconstruction may have been missed.", "The values leave out spin–orbit coupling.", "The remaining notes are on the crystal's structure and ground state.", "The gap in r²SCAN is typically 20 to 30% too narrow, by our tests."], "caution": "Some of these results are doubtful; see the notes after them.", "values": {"surface_energy_J_per_m2": 1.43, "ionisation_energy_eV": 5.95, "electron_affinity_eV": 3.65, "ionisation_energy_hse06_eV": 6.59, "electron_affinity_hse06_eV": 2.76, "gap_at_face_eV": 1.96, "empty_surface_states_below_conduction_bottom_eV": 0.35, "tensile_surface_stress_averaged_over_directions_N_per_m": 0.2, "outer_atoms_move_out_from_slab_middle_A": {"O": -0.05}}, "structure": {"cell": {"a": 8.584, "b": 8.612, "c": 9.554, "alpha": 110.58, "beta": 107.66, "gamma": 105.43}, "sites": [["Ce", "2i", 0.1283, 0.1184, 0.2786], ["Hf", "2i", 0.1264, 0.6138, 0.7828], ["Hf", "2i", 0.1665, 0.9082, 0.5343], ["Hf", "2i", 0.1692, 0.4147, 0.0368], ["Hf", "2i", 0.3324, 0.5979, 0.4696], ["Hf", "2i", 0.3392, 0.0962, 0.9654], ["Hf", "2i", 0.3753, 0.3843, 0.7178], ["Hf", "2i", 0.3787, 0.8784, 0.215], ["O", "2i", 0.086, 0.6326, 0.3987], ["O", "2i", 0.0994, 0.1407, 0.9066], ["O", "2i", 0.1112, 0.6467, 0.0144], ["O", "2i", 0.1116, 0.1478, 0.5237], ["O", "2i", 0.1328, 0.3654, 0.2395], ["O", "2i", 0.1457, 0.8486, 0.7405], ["O", "2i", 0.2375, 0.4476, 0.8582], ["O", "2i", 0.2383, 0.9346, 0.356], ["O", "2i", 0.2625, 0.5519, 0.6414], ["O", "2i", 0.275, 0.0464, 0.137], ["O", "2i", 0.3675, 0.1541, 0.7632], ["O", "2i", 0.3691, 0.6546, 0.2631], ["O", "2i", 0.3919, 0.8456, 0.9838], ["O", "2i", 0.3981, 0.3623, 0.4954], ["O", "2i", 0.4131, 0.8728, 0.6079], ["O", "2i", 0.4131, 0.3733, 0.1085]], "relaxed_in": "r²SCAN", "starting_structure": "an ordered model of a disordered alloy, made by putting other elements into a structure from the Materials Project or the Crystallography Open Database and relaxing it with the learned potential PET-OMat", "slab": {"atoms": 144, "thickness_A": 22.3, "surface_cell": {"a": 8.61, "b": 9.55, "gamma": 110.6}}}, "ground_state": {"method": "r²SCAN", "program": "dft", "energy_above_hull_meV_per_atom": 33, "magnetic_order": "none"}, "notes_on_the_results": {"notes": ["The surface stress isn't converged with thickness: a thinner slab gives 0.0 N/m."]}, "run_times": {"this_property": ["The learned potential PET-OMat, first guess at the structure, which DFT may not use (48 atoms): 19 s on 4 vCPUs (AMD EPYC).", "The learned potential PET-OMat, screening and relaxations of candidate slabs, 4 runs: from 2.2 min (at most 128 atoms, 1 face) to 9.7 min (at most 200 atoms, 7 faces) on 16 vCPUs (AMD EPYC), summing to 21 min.", "r²SCAN relaxation in a fixed cell, 2 runs (4 k-points, cell with vacuum): 76 min (192 atoms, 8 steps) and 3.7 h (288 atoms, 6 steps) on 32 vCPUs.", "r²SCAN relaxation in a fixed cell, 4 runs (4 k-points, cell with vacuum): from 13 min (96 atoms, 7 steps) to 51 min (144 atoms, 10 steps) on 16 vCPUs (AMD EPYC), summing to 1.9 h.", "r²SCAN single point (192 atoms, 4 k-points, cell with vacuum): 39 s on one H100 GPU.", "r²SCAN single point, 9 runs: from 23 s (48 atoms, 32 k-points) to 49 min (144 atoms, 9 k-points, cell with vacuum) on 16 vCPUs, summing to 1.8 h.", "r²SCAN single point (288 atoms, 4 k-points, cell with vacuum): 34 min on 32 vCPUs (AMD EPYC).", "r²SCAN single point with band energies (288 atoms, 4 k-points, bands at 14 k-points, cell with vacuum): 78 min on 32 vCPUs (AMD EPYC).", "r²SCAN single point with band energies, 4 runs: from 33 s (48 atoms, 18 k-points, bands at 1 k-point) to 61 min (144 atoms, 9 k-points, bands at 20 k-points, cell with vacuum) on 16 vCPUs (AMD EPYC), summing to 82 min.", "HSE06 single point with band energies (48 atoms, 3×3×3 k-mesh, bands at 6 k-points): 22 min on 32 vCPUs (AMD EPYC).", "HSE06 single point (96 atoms, 4 k-points, cell with vacuum): 8.5 h on 32 vCPUs (AMD EPYC).", "Together these used 586 vCPU-hours and 39 s of an H100.", "These runs were for 3 cuts of its faces together."]}}